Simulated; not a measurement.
{"formula": "Mn3AuN", "space_group": "Pm-3m", "property": "surface energy and work function", "of": {"face": "(1 1 1)", "termination": "half a plane of N, with Mn3Au at 1.16 Å beneath it as cut"}, "method": {"name": "r²SCAN on a slab", "program": "dft", "known_error": "In our r²SCAN tests on four faces of Fe and Ni, work functions were 0.25 to 1.0 eV too low, and Fe's mean surface energy matched measurement; other magnets' are untested."}, "notes": ["The slab was started in the crystal's magnetic order, and no other was tried at the face.", "The surface stress is rough: in our test on one face of a metal, it went from 0.8 to 1.9 N/m with the mesh and the thickness.", "The moments are sizes, for each element's outermost atoms, however deep those lie. Each is within a sphere whose radius is about 0.4 of its atom's shortest bond, so a change in that bond at the face changes the value by that alone.", "The cut leaves half of one plane on each side, and a face that ends in a whole plane can have very different values.", "The cut breaks 21.5 Mn–Au (2.84 Å), 21.5 Mn–Mn (2.84 Å) and 10.7 Mn–N (2.01 Å) bonds per nm², for the two new faces together.", "The slab is bare and stoichiometric. A learned potential (PET-OMat) chose its cut and starting positions, from which r²SCAN relaxed it. A reconstruction may have been missed, and no other thickness was tried.", "The values leave out spin–orbit coupling.", "The remaining notes are on the crystal's structure and ground state.", "r²SCAN can give a metal moments that are too large, or that the real one lacks, and can choose the wrong order.", "r²SCAN's large moments on Mn made several metals' volumes over 5% too large in our tests."], "caution": "The crystal's structure or ground state is in some doubt; see the notes after the results.", "structure": {"cell": {"a": 4.017}, "sites": [["Mn", "3c", 0, 0.5, 0.5], ["Au", "1a", 0, 0, 0], ["N", "1b", 0.5, 0.5, 0.5]], "relaxed_in": "r²SCAN", "starting_structure": "a calculated one from the Materials Cloud three-dimensional crystals database, as copied in the data set Massive Atomic Diversity", "slab": {"atoms": 50, "thickness_A": 11.6, "surface_cell": {"a": 5.68, "b": 9.84, "gamma": 90.0}}}, "values": {"surface_energy_J_per_m2": 1.86, "work_function_eV": 4.6, "tensile_surface_stress_averaged_over_directions_N_per_m": 0.2, "outer_atoms_move_out_from_slab_middle_A": {"N": -0.22}, "moment_within_spheres_of_topmost_atoms_μB": {"Mn": {"least": 3.08, "greatest": 3.6}}, "their_moment_within_spheres_in_the_crystal_μB": {"Mn": 3.29}}, "ground_state": {"method": "r²SCAN", "program": "dft", "energy_above_hull_meV_per_atom": 0, "magnetic_order": "ferromagnetic", "kind_of_order_is_decided_in_this_method": false}, "notes_on_the_results": {"notes": ["Another cut of this face gives 1.87 J/m², as the mean of its two sides.", "The remaining notes are on the crystal's structure and ground state.", "The magnetic order is undecided, since the lowest states are too close to rank with confidence."]}, "run_times": {"this_property": ["The learned potential PET-OMat, first guess at the structure, which DFT may not use (5 atoms): 11 s on 4 vCPUs (Intel Xeon).", "The learned potential PET-OMat, screening and relaxations of candidate slabs, 3 runs (at most 96 atoms): from 20 s (1 face) to 1.9 min (7 faces) on 16 vCPUs, summing to 2.7 min.", "r²SCAN relaxation in a fixed cell, 5 runs (spin-polarised, cell with vacuum): from 31 s (25 atoms, 49 k-points, 6 steps) to 2.1 min (40 atoms, 35 k-points, 5 steps) on 16 vCPUs, summing to 6.1 min.", "r²SCAN single point, 7 runs (spin-polarised): from 31 s (25 atoms, 100 k-points, cell with vacuum) to 8.2 min (50 atoms, 60 k-points, cell with vacuum) on 16 vCPUs, summing to 18 min.", "r²SCAN single point, 3 runs (5 atoms, spin-polarised): from 49 s (3,332 k-points) to 2.1 min (3,220 k-points) on 4 vCPUs (Intel Xeon), summing to 4.8 min.", "Together these used 7.5 vCPU-hours.", "These runs were for 5 cuts of its faces together."]}}